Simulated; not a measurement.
{"series": "recombinative desorption, as the reaction changes (crystal: Si; face: (001)-2×1; cover of the other sites: Cl; site: the two atoms of one dimer; site's atoms: Ge and Ge)", "what_changes": "the reaction", "about": "These values are gathered from the members' own records, and the series may have further members that aren't given here. A pair of members is compared in the methods that have both. The methods disagree on it if two put it in opposite orders, each by more than any stated margin, and it's otherwise too close to tell if one is within that margin. Signs are counted likewise. A percentage is null where the mean size is within the margin. Agreement between methods doesn't show that they're right.", "quantities": [{"quantity": "the barrier from the lowest earlier minimum on the surface to the saddle, in eV", "methods_and_checks": ["Plane-wave PAW DFT on slabs in VASP 6.6.1, with no zero-point terms. A learned potential proposed the structures, r²SCAN+rVV10 converged them, and any other method is a single point on those. This sort of step missed our check against measurements. Against 6 measured barriers to the desorption of H₂ from Si, Ge and diamond, and of HCl and HBr from Ge, with zero-point terms added and the lowest of our mechanisms for each, r²SCAN+rVV10 was off by 0.33 eV on average (15% of their mean size), and too high in 4. On the same structures the error was 0.34 eV (15%) in HSE06-D3(BJ), 0.43 eV (19%) in rev-vdW-DF2, 0.49 eV (21%) in RPBE. Of 8 differences over 0.3 eV between those cases, r²SCAN+rVV10 had the right sign in 8, and was off by 0.63 eV (39%) on average. Most of the references rest on desorption peaks with an assumed prefactor, and are uncertain by about 15%. The largest misses, on diamond, are each for one mechanism. These checks, and any counts of repeated searches, are from calculations in our DFT code, another code. On our DFT code's structures for 81 cases, VASP's barriers and energies differed from that code's by a mean 0.016 eV in r²SCAN+rVV10 (1.4% of their mean size), by 0.009 eV or less in HSE06-D3(BJ) and RPBE (under 1%), and by 0.031 eV in rev-vdW-DF2 (3%). In the 38 quickest of 64 cases that were repeated whole, r²SCAN+rVV10's values differed by a median 0.013 eV (1%). But three of those searches ended with another path or site, and had values up to fourfold, or 1.5 eV, apart. RPBE has no dispersion term, so can put a state that dispersion binds, as it does a large adsorbed molecule, far too high. The methods' agreement is therefore also counted without it. A value “on a cluster” is a hybrid's on the slab, corrected to the named method on a cluster that is cut from it, and so isn't independent of that hybrid's."], "members": [{"member": "Br* + H* → HBr(g), at the two atoms of one dimer (Ge–Br and Ge–H)", "r²SCAN+rVV10": 1.76, "HSE06-D3(BJ)": 1.73, "rev-vdW-DF2": 1.48, "RPBE": 1.47, "ωB97M-V on a cluster": 1.86}, {"member": "CH₃* + H* → CH₄(g), at the two atoms of one dimer (Ge–CH₃ and Ge–H)", "r²SCAN+rVV10": 2.4, "HSE06-D3(BJ)": 2.46, "rev-vdW-DF2": 2.2, "RPBE": 2.24, "ωB97M-V on a cluster": 2.72}, {"member": "F* + H* → HF(g), at the two atoms of one dimer (Ge–F and Ge–H)", "r²SCAN+rVV10": 1.75, "HSE06-D3(BJ)": 1.83, "rev-vdW-DF2": 1.57, "RPBE": 1.64, "ωB97M-V on a cluster": 1.96}, {"member": "I* + H* → HI(g), at the two atoms of one dimer (Ge–I and Ge–H)", "r²SCAN+rVV10": 1.72, "HSE06-D3(BJ)": 1.71, "rev-vdW-DF2": 1.44, "RPBE": 1.45, "ωB97M-V on a cluster": 1.84}], "agreement": {"margin": 0.03, "all methods but RPBE and ωB97M-V on a cluster": {"on_each_member's_sign": {"agree": 4, "disagree": 0}, "on_each_pair's_order": {"agree": 3, "disagree": 0, "too_close_to_tell": 3}}, "all methods": {"on_each_member's_sign": {"agree": 4, "disagree": 0}, "on_each_pair's_order": {"agree": 3, "disagree": 0, "too_close_to_tell": 3}}, "HSE06-D3(BJ) against r²SCAN+rVV10": {"on_each_member's_sign": {"agree": 4, "disagree": 0}, "on_each_pair's_order": {"agree": 3, "disagree": 0, "too_close_to_tell": 3}, "mean_difference": 0.025, "mean_absolute_difference_as_percent_of_the_mean_size": 2.4, "mean_absolute_difference_in_changes_between_members_as_percent_of_their_mean_size": 19.5}, "rev-vdW-DF2 against r²SCAN+rVV10": {"on_each_member's_sign": {"agree": 4, "disagree": 0}, "on_each_pair's_order": {"agree": 4, "disagree": 0, "too_close_to_tell": 2}, "mean_difference": -0.235, "mean_absolute_difference_as_percent_of_the_mean_size": 12.3, "mean_absolute_difference_in_changes_between_members_as_percent_of_their_mean_size": 18.5}, "RPBE against r²SCAN+rVV10": {"on_each_member's_sign": {"agree": 4, "disagree": 0}, "on_each_pair's_order": {"agree": 3, "disagree": 0, "too_close_to_tell": 3}, "mean_difference": -0.207, "mean_absolute_difference_as_percent_of_the_mean_size": 10.9, "mean_absolute_difference_in_changes_between_members_as_percent_of_their_mean_size": 31.7}, "ωB97M-V on a cluster against r²SCAN+rVV10": {"on_each_member's_sign": {"agree": 4, "disagree": 0}, "on_each_pair's_order": {"agree": 3, "disagree": 0, "too_close_to_tell": 3}, "mean_difference": 0.188, "mean_absolute_difference_as_percent_of_the_mean_size": 9.8, "mean_absolute_difference_in_changes_between_members_as_percent_of_their_mean_size": 36.6}}}, {"quantity": "the largest rise on the whole way from the reactants to the products, any desorption included, in eV", "methods_and_checks": ["Plane-wave PAW DFT on slabs in VASP 6.6.1, with no zero-point terms. A learned potential proposed the structures, r²SCAN+rVV10 converged them, and any other method is a single point on those. This sort of step missed our check against measurements. Against 6 measured barriers to the desorption of H₂ from Si, Ge and diamond, and of HCl and HBr from Ge, with zero-point terms added and the lowest of our mechanisms for each, r²SCAN+rVV10 was off by 0.33 eV on average (15% of their mean size), and too high in 4. On the same structures the error was 0.34 eV (15%) in HSE06-D3(BJ), 0.43 eV (19%) in rev-vdW-DF2, 0.49 eV (21%) in RPBE. Of 8 differences over 0.3 eV between those cases, r²SCAN+rVV10 had the right sign in 8, and was off by 0.63 eV (39%) on average. Most of the references rest on desorption peaks with an assumed prefactor, and are uncertain by about 15%. The largest misses, on diamond, are each for one mechanism. These checks, and any counts of repeated searches, are from calculations in our DFT code, another code. On our DFT code's structures for 81 cases, VASP's barriers and energies differed from that code's by a mean 0.016 eV in r²SCAN+rVV10 (1.4% of their mean size), by 0.009 eV or less in HSE06-D3(BJ) and RPBE (under 1%), and by 0.031 eV in rev-vdW-DF2 (3%). In the 38 quickest of 64 cases that were repeated whole, r²SCAN+rVV10's values differed by a median 0.013 eV (1%). But three of those searches ended with another path or site, and had values up to fourfold, or 1.5 eV, apart. RPBE has no dispersion term, so can put a state that dispersion binds, as it does a large adsorbed molecule, far too high. The methods' agreement is therefore also counted without it. A value “on a cluster” is a hybrid's on the slab, corrected to the named method on a cluster that is cut from it, and so isn't independent of that hybrid's."], "members": [{"member": "Br* + H* → HBr(g), at the two atoms of one dimer (Ge–Br and Ge–H)", "r²SCAN+rVV10": 2.28, "HSE06-D3(BJ)": 2.32, "rev-vdW-DF2": 1.98, "RPBE": 1.48, "ωB97M-V on a cluster": 2.34}, {"member": "CH₃* + H* → CH₄(g), at the two atoms of one dimer (Ge–CH₃ and Ge–H)", "r²SCAN+rVV10": 2.4, "HSE06-D3(BJ)": 2.46, "rev-vdW-DF2": 2.2, "RPBE": 2.24, "ωB97M-V on a cluster": 2.72}, {"member": "F* + H* → HF(g), at the two atoms of one dimer (Ge–F and Ge–H)", "r²SCAN+rVV10": 1.75, "HSE06-D3(BJ)": 1.83, "rev-vdW-DF2": 1.57, "RPBE": 1.64, "ωB97M-V on a cluster": 1.96}, {"member": "I* + H* → HI(g), at the two atoms of one dimer (Ge–I and Ge–H)", "r²SCAN+rVV10": 2.38, "HSE06-D3(BJ)": 2.49, "rev-vdW-DF2": 2.1, "RPBE": 1.51, "ωB97M-V on a cluster": 2.47}], "agreement": {"margin": 0.03, "all methods but RPBE and ωB97M-V on a cluster": {"on_each_member's_sign": {"agree": 4, "disagree": 0}, "on_each_pair's_order": {"agree": 5, "disagree": 0, "too_close_to_tell": 1}}, "all methods": {"on_each_member's_sign": {"agree": 4, "disagree": 0}, "on_each_pair's_order": {"agree": 2, "disagree": 2, "too_close_to_tell": 2}}, "HSE06-D3(BJ) against r²SCAN+rVV10": {"on_each_member's_sign": {"agree": 4, "disagree": 0}, "on_each_pair's_order": {"agree": 5, "disagree": 0, "too_close_to_tell": 1}, "mean_difference": 0.0725, "mean_absolute_difference_as_percent_of_the_mean_size": 3.3, "mean_absolute_difference_in_changes_between_members_as_percent_of_their_mean_size": 11.2}, "rev-vdW-DF2 against r²SCAN+rVV10": {"on_each_member's_sign": {"agree": 4, "disagree": 0}, "on_each_pair's_order": {"agree": 5, "disagree": 0, "too_close_to_tell": 1}, "mean_difference": -0.24, "mean_absolute_difference_as_percent_of_the_mean_size": 10.9, "mean_absolute_difference_in_changes_between_members_as_percent_of_their_mean_size": 21.5}, "RPBE against r²SCAN+rVV10": {"on_each_member's_sign": {"agree": 4, "disagree": 0}, "on_each_pair's_order": {"agree": 2, "disagree": 2, "too_close_to_tell": 2}, "mean_difference": -0.485, "mean_absolute_difference_as_percent_of_the_mean_size": 22.0, "mean_absolute_difference_in_changes_between_members_as_percent_of_their_mean_size": 142.4}, "ωB97M-V on a cluster against r²SCAN+rVV10": {"on_each_member's_sign": {"agree": 4, "disagree": 0}, "on_each_pair's_order": {"agree": 5, "disagree": 0, "too_close_to_tell": 1}, "mean_difference": 0.17, "mean_absolute_difference_as_percent_of_the_mean_size": 7.7, "mean_absolute_difference_in_changes_between_members_as_percent_of_their_mean_size": 43.9}}}, {"quantity": "the reaction energy, in eV", "methods_and_checks": ["Plane-wave PAW DFT on slabs in VASP 6.6.1, with no zero-point terms. A learned potential proposed the structures, r²SCAN+rVV10 converged them, and any other method is a single point on those. This sort of step missed our check against measurements. Against 6 measured barriers to the desorption of H₂ from Si, Ge and diamond, and of HCl and HBr from Ge, with zero-point terms added and the lowest of our mechanisms for each, r²SCAN+rVV10 was off by 0.33 eV on average (15% of their mean size), and too high in 4. On the same structures the error was 0.34 eV (15%) in HSE06-D3(BJ), 0.43 eV (19%) in rev-vdW-DF2, 0.49 eV (21%) in RPBE. Of 8 differences over 0.3 eV between those cases, r²SCAN+rVV10 had the right sign in 8, and was off by 0.63 eV (39%) on average. Most of the references rest on desorption peaks with an assumed prefactor, and are uncertain by about 15%. The largest misses, on diamond, are each for one mechanism. These checks, and any counts of repeated searches, are from calculations in our DFT code, another code. On our DFT code's structures for 81 cases, VASP's barriers and energies differed from that code's by a mean 0.016 eV in r²SCAN+rVV10 (1.4% of their mean size), by 0.009 eV or less in HSE06-D3(BJ) and RPBE (under 1%), and by 0.031 eV in rev-vdW-DF2 (3%). In the 38 quickest of 64 cases that were repeated whole, r²SCAN+rVV10's values differed by a median 0.013 eV (1%). But three of those searches ended with another path or site, and had values up to fourfold, or 1.5 eV, apart. RPBE has no dispersion term, so can put a state that dispersion binds, as it does a large adsorbed molecule, far too high. The methods' agreement is therefore also counted without it. A value “on a cluster” is a hybrid's on the slab, corrected to the named method on a cluster that is cut from it, and so isn't independent of that hybrid's."], "members": [{"member": "Br* + H* → HBr(g), at the two atoms of one dimer (Ge–Br and Ge–H)", "r²SCAN+rVV10": 2.28, "HSE06-D3(BJ)": 2.32, "rev-vdW-DF2": 1.98, "RPBE": 1.48, "ωB97M-V on a cluster": 2.34}, {"member": "CH₃* + H* → CH₄(g), at the two atoms of one dimer (Ge–CH₃ and Ge–H)", "r²SCAN+rVV10": 1.28, "HSE06-D3(BJ)": 1.3, "rev-vdW-DF2": 1.01, "RPBE": 0.55, "ωB97M-V on a cluster": 1.38}, {"member": "F* + H* → HF(g), at the two atoms of one dimer (Ge–F and Ge–H)", "r²SCAN+rVV10": 1.78, "HSE06-D3(BJ)": 1.62, "rev-vdW-DF2": 1.46, "RPBE": 1.2, "ωB97M-V on a cluster": 1.77}, {"member": "I* + H* → HI(g), at the two atoms of one dimer (Ge–I and Ge–H)", "r²SCAN+rVV10": 2.38, "HSE06-D3(BJ)": 2.49, "rev-vdW-DF2": 2.1, "RPBE": 1.51, "ωB97M-V on a cluster": 2.47}], "agreement": {"margin": 0.03, "all methods but RPBE and ωB97M-V on a cluster": {"on_each_member's_sign": {"agree": 4, "disagree": 0}, "on_each_pair's_order": {"agree": 6, "disagree": 0}}, "all methods": {"on_each_member's_sign": {"agree": 4, "disagree": 0}, "on_each_pair's_order": {"agree": 5, "disagree": 0, "too_close_to_tell": 1}}, "HSE06-D3(BJ) against r²SCAN+rVV10": {"on_each_member's_sign": {"agree": 4, "disagree": 0}, "on_each_pair's_order": {"agree": 6, "disagree": 0}, "mean_difference": 0.0025, "mean_absolute_difference_as_percent_of_the_mean_size": 4.3, "mean_absolute_difference_in_changes_between_members_as_percent_of_their_mean_size": 21.8}, "rev-vdW-DF2 against r²SCAN+rVV10": {"on_each_member's_sign": {"agree": 4, "disagree": 0}, "on_each_pair's_order": {"agree": 6, "disagree": 0}, "mean_difference": -0.292, "mean_absolute_difference_as_percent_of_the_mean_size": 15.2, "mean_absolute_difference_in_changes_between_members_as_percent_of_their_mean_size": 4.5}, "RPBE against r²SCAN+rVV10": {"on_each_member's_sign": {"agree": 4, "disagree": 0}, "on_each_pair's_order": {"agree": 5, "disagree": 0, "too_close_to_tell": 1}, "mean_difference": -0.745, "mean_absolute_difference_as_percent_of_the_mean_size": 38.6, "mean_absolute_difference_in_changes_between_members_as_percent_of_their_mean_size": 24.7}, "ωB97M-V on a cluster against r²SCAN+rVV10": {"on_each_member's_sign": {"agree": 4, "disagree": 0}, "on_each_pair's_order": {"agree": 6, "disagree": 0}, "mean_difference": 0.06, "mean_absolute_difference_as_percent_of_the_mean_size": 3.4, "mean_absolute_difference_in_changes_between_members_as_percent_of_their_mean_size": 9.5}}}]}